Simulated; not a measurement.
{"formula": "SrGa2I6", "space_group": "R3", "property": "band gap", "method": {"name": "HSE06, without phonons or spin–orbit coupling, but for the values that name the coupling", "program": "dft", "known_error": "In our tests on 31 oxides and halides of Zn, Cd, Ga, In, Ge, Sn or Sb, HSE06's gap was nearly always narrower than the measured one, by 0.55 eV on average."}, "notes": ["HSE06's band edges were sought on its k-mesh, at points where the ground state's bands lie at or near their edges, and where its own levels pointed to a narrower gap. So a place that symmetry doesn't fix is usually taken from those bands, and is only rough.", "The change that spin–orbit coupling makes to the gap is from HSE06 made self-consistent with it.", "Coordinates of k are in the reciprocal axes of the conventional cell."], "values": {"band_gap_eV": 3.4, "gap_type": "indirect", "valence_top_at": "zone-boundary point k = (0, 0.5, 1)", "conduction_bottom_at": "near k = (0.67, −0.33, 0.32)", "least_direct_gap_eV": 3.51, "least_direct_gap_at": "near k = (0.22, 0.39, 0.93)", "band_gap_with_spin_orbit_eV": 3.31, "least_direct_gap_with_spin_orbit_eV": 3.4}, "structure": {"cell": {"a": 7.452, "c": 23.269}, "sites": [["Sr", "3a", 0, 0, 0], ["Ga", "3a", 0, 0, 0.2811], ["Ga", "3a", 0, 0, 0.384], ["I", "9b", 0.003, 0.3426, 0.091], ["I", "9b", 0.0051, 0.6652, 0.9077]], "relaxed_in": "r²SCAN+rVV10", "starting_structure": "a calculated one from the Open Quantum Materials Database"}, "ground_state": {"method": "r²SCAN+rVV10", "program": "dft", "energy_above_hull_meV_per_atom": 0, "band_gap_eV": 2.86, "band_gap_with_spin_orbit_eV": 2.78, "magnetic_order": "none"}, "notes_on_the_results": {"notes": ["At their nearest, the two edges' k-points lie 0.29 Å⁻¹ apart."]}, "run_times": {"this_property": ["HSE06 single point with band energies, 2 runs (9 atoms): 27 s (16 k-points, bands at 2 k-points) and 64 s (25 k-points, bands at 6 k-points) on 16 vCPUs (Intel Xeon).", "HSE06+SOC single point with band energies (9 atoms, 16 k-points, bands at 2 k-points): 72 s on 32 vCPUs (AMD EPYC).", "Together these used 63 vCPU-minutes."]}}